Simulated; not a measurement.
{"formula": "Ta2Ni3Pt2", "space_group": "C2/m", "property": "optical response and colour of a metal", "method": {"name": "r²SCAN", "program": "dft", "known_error": "In our tests on 21 metals, its reflectance near 633 nm missed the measured one by 4 percentage points in the median, but by 19 to 28 in copper, TiN and AuAl₂, and in an earlier test by 38 in VN."}, "notes": ["The spectrum is that of independent particles, without local fields or spin–orbit coupling. The free electrons' damping isn't calculated, but taken as 0.1 eV. The transitions between bands are smeared by 0.1 eV, and their lifetimes, which would smooth peaks and dips, are left out.", "A reflectance is a flat surface's at normal incidence, and the colour is that of its mirror reflection in daylight. They and ε are means over polarisations. The film is free-standing and has that mean ε, and the sunlight is AM1.5G. The sphere is far smaller than the wavelength, and a value for a range is a mean over photon energy. The dip is the lowest clear local minimum from 390 to 750 nm, and its place is only rough.", "The lowest plasmon is taken as the first energy at which ε₁ rises through zero with an ε₂ under 2, or under 5 if that zero is sharp. The strongest peak of energy loss can lie far higher. Over 8 eV ε₁ often grazes zero, so the plasmon can be many eV wide, and another zero could have counted. Its energy hasn't been tested against measurement."], "structure": {"cell": {"a": 8.689, "b": 3.639, "c": 6.151, "beta": 96.31}, "sites": [["Ta", "4i", 0.42, 0, 0.2613], ["Ni", "2a", 0, 0, 0], ["Ni", "4i", 0.2889, 0, 0.8782], ["Pt", "4i", 0.1377, 0, 0.4091]], "relaxed_in": "r²SCAN", "starting_structure": "a calculated one from the Alexandria database"}, "values": {"unscreened_plasma_energy_of_free_electrons_eV": 3.5, "least_unscreened_plasma_energy_over_polarisations_eV": 2.68, "polarisation_of_plasmon_and_onset": "in the direction in which the crystal conducts best", "lowest_plasmon_eV": 14.64, "interband_onset_eV": null, "reflectance_percent": {"450 nm": 54, "550 nm": 52, "633 nm": 51, "650 nm": 51}, "permittivity_at_633_nm": {"ε1": 12, "ε2": 23}, "dip_in_reflectance": {"wavelength_nm": 600, "reflectance_percent": 50}, "interband_ε2": {"0.5 eV": 23, "0.75 eV": 17, "1 eV": 27, "1.25 eV": 30, "1.5 eV": 29, "2 eV": 22, "3 eV": 25, "5 eV": 12}, "colour_CIELAB": {"L*": 77, "a*": -1, "b*": -3, "C*": 3}, "sunlight_absorbed_by_an_opaque_piece_percent": 46, "daylight_through_a_10_nm_film_percent": 17, "width_of_hyperbolic_range_eV": 0.0, "absorption_of_a_small_sphere_in_water_um2_per_um3": {"400 to 700 nm": 8.0, "700 to 1350 nm": 3.5}, "mean_interband_ε2_from_800_to_2500_nm": 25}, "ground_state": {"method": "r²SCAN", "program": "dft", "energy_above_hull_meV_per_atom": 23, "magnetic_order": "none"}, "notes_on_the_results": {"notes": ["The free electrons' plasma energy is 3.50 eV (4.0 along b, 3.7 at 23° from c and 2.7 at 17° from a). The plasmon is given for light polarised in the direction in which the crystal conducts best. That polarisation's ε₁ first rises through zero at 0.68 eV, but with an ε₂ of 23 that is too damped to count as a plasmon. The lowest zero that is sharp, or has little loss, is the plasmon at 14.64 eV.", "Up to 8 eV, the mean ε₂ of the transitions between bands has local peaks of 30 at 1.2 eV and 27 at 2.6 eV. For light polarised in the direction in which the crystal conducts best, the ε₂ of the transitions between bands is already over 1 at 0.3 eV, the lowest energy that is looked at, so no onset is given. A clear window, in which it stays under 1 just above the plasmon, is looked for only where the plasmon lies under 5 eV.", "At 633 nm, depending on the polarisation, the reflectance runs from 49 to 52%, a contrast of 3 points.", "The absorption of a small sphere of it in water has no strong, clear peak between 0.5 and 5 eV, but rises to 43 μm² per μm³ by 5 eV. The sphere's plasmon needs ε₁ near −3.5 and a small ε₂.", "From 3.43 eV to 3.78 eV, ε₁ is negative for one polarisation and positive for another, and that is the widest of several such stretches. But to count as hyperbolic it has to be larger in size than ε₂ in both, and no such range is 0.05 eV wide. Within that stretch it comes nearest at 3.60 eV, where ε is −1.9 + 22i at 26° from c and 2.3 + 25i at 19° from a."]}, "run_times": {"this_property": ["r²SCAN single point with independent-particle optics (7 atoms, 588 k-points, 125 bands, k·p interpolation between the k-points): 2.5 min on 4 vCPUs (AMD EPYC)."]}}